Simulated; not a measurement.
{"formula": "Cu3SbSe4", "space_group": "I-42m", "property": "the elastic constants, and the bulk, shear and Young's moduli, in a hybrid", "method": {"name": "small strains in a hybrid, starting from the crystal as relaxed in B3LYP", "program": "dft", "run_in": "B3LYP", "as_run": ["The DFT code strained the relaxed crystal in B3LYP. Its stresses are corrected for a coarse k-mesh by runs of r²SCAN. r²SCAN has next to no gap there, so that correction is rough. With unscreened exchange a metal's shear constants may be further off."], "in_general": "The crystal is strained slightly along each independent direction, in the hybrid that relaxed it and its own magnetic order. Each cell's atoms are relaxed on a coarse k-mesh, and r²SCAN's change of stress on a fine one corrects for that, except in a magnetic or correlated insulator, or where a strain nearly closes r²SCAN's gap. The moduli are Hill's means at 0 K. The DFT code relaxes the crystal and each strained cell's atoms, and gives the stresses. Our own scripts combine them and fit the constants."}, "caution": "Some of these results are doubtful; see the notes after them.", "values": {"bulk_modulus_in_GPa": 51, "shear_modulus_in_GPa": 26, "Young's_modulus_in_GPa": 66}, "structure": {"cell": {"a": 5.797, "c": 11.559}, "sites": [["Cu", "2a", 0, 0, 0], ["Cu", "4d", 0, 0.5, 0.25], ["Sb", "2b", 0, 0, 0.5], ["Se", "8i", 0.2442, 0.2442, 0.1302]], "relaxed_in": "B3LYP", "starting_structure": "a measured one from the Crystallography Open Database"}, "notes_on_the_results": {"notes": ["The DFT code strained the relaxed crystal in B3LYP. Its stresses are corrected for a coarse k-mesh by runs of r²SCAN. r²SCAN has next to no gap there, so that correction is rough. With unscreened exchange a metal's shear constants may be further off.", "Elastic constants in GPa (atoms relaxed under strains of about 2%, x along a and y in the plane of a and b): C₁₁ = 71.3, C₁₂ = 40.0, C₁₃ = 40.3, C₃₃ = 72.9, C₄₄ = 35.5, C₆₆ = 36.0.", "A polycrystal, by Hill's mean: bulk modulus 50.7 GPa, shear modulus 25.7 GPa, Young's modulus 66.0 GPa, Poisson's ratio 0.28.", "With 147 k-points on the coarse mesh in place of 75, the bulk and shear moduli are 50.9 and 25.9 GPa, and single strains' stiffnesses move by up to 2%.", "Held at the hybrid's lattice and not its own, and with its atoms relaxed, r²SCAN gives a bulk modulus of 45.9 GPa and a shear modulus of 22.7 GPa."], "on_the_method": {"caveats": ["With 147 k-points on the coarse mesh in place of 75, the bulk and shear moduli are 50.9 and 25.9 GPa, and single strains' stiffnesses move by up to 2%."]}}, "run_times": {"this_calculation": ["r²SCAN relaxation in a fixed cell for the elastic constants, 5 runs (8 atoms, 12×12×12 k-mesh): from 2.0 min (4 steps) to 6.1 min (6 steps) on 16 vCPUs, summing to 18 min.", "B3LYP relaxation in a fixed cell for the elastic constants, 4 runs (8 atoms, 75 k-points): from 5.1 min (5 steps) to 22 min (7 steps) on 16 vCPUs (Intel Xeon), summing to 42 min.", "r²SCAN single point for the elastic constants, 8 runs (8 atoms): from 14 s (75 k-points) to 36 s (147 k-points) on 4 vCPUs (Intel Xeon), summing to 3.2 min.", "r²SCAN single point for the elastic constants, 4 runs (8 atoms, 12×12×12 k-mesh): 27 to 76 s each on 16 vCPUs, summing to 3.3 min.", "B3LYP single point for the elastic constants, 4 runs (8 atoms, 147 k-points): 5.0 min to 4.1 h each on 16 vCPUs, summing to 4.4 h.", "Together these used 87 vCPU-hours."]}}